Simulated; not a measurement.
{"formula": "C30H34N8O8", "space_group": "P-1", "property": "relaxed structure and formation energy", "method": {"name": "r²SCAN+rVV10", "program": "dft", "known_error": "On molecular and organic crystals with hydrogen in our tests, none with a Hubbard U, it put 14 formation energies 0.1 eV per atom below their measured enthalpies, and made volumes 5% too small, on average. Its competing phases and elements may have used any of our builds. Put on one zero, their energies agreed within 0.13 meV per atom in nine of ten, but about one magnetic run in fifty ended in another state."}, "notes": ["The hull is built from a list of measured and predicted phases of these elements, in the same method. Most of those were relaxed by a learned potential and then loosely by DFT, which in a few left the potential's cell as it was.", "The formation energy leaves out zero-point energy, which matters with so much hydrogen, and in our tests those of compounds rich in N–H bonds lay 0.06 to 0.19 eV per atom below their measured enthalpies.", "The cohesive energy is relative to free atoms, and not to free molecules.", "An organic compound can lie far above the hull and still keep, since its bonds change only over high barriers.", "The groups are judged by their atoms' distances, and leave out bonds to metals.", "A label such as C1 counts that element's sites, in the structure's order.", "The formation energy is relative to graphite, H₂ molecules, O₂ molecules and N₂ molecules.", "Our list of phases has no other structure of this formula, so none was compared.", "In a crystal of molecules, the gap in r²SCAN+rVV10 was typically 35 to 45% narrower than by G₀W₀ in our tests."], "values": {"formation_energy_eV_per_atom": -0.239, "energy_above_hull_meV_per_atom": 207, "cohesive_energy_eV_per_atom": 4.89, "band_gap_eV": 2.74, "gap_is_direct": false, "least_direct_gap_eV": 2.76, "density_g_per_cm3": 1.47, "volume_Å3_per_atom": 8.98, "magnetic_order": "none", "covalent_groups_of_non_metals_per_formula_unit": {"C6H10O4": 1, "C12H10N4O": 2, "H2O": 2}, "dimensions_of_bonding": 0, "is_polar": false, "nearest_neighbours_Å": {"H–O": 0.98, "H–N": 1.04, "C–H": 1.08, "C–O": 1.23, "C–N": 1.29, "C–C": 1.38}, "neighbours": {"C1 and C3": "2 H at 1.09 to 1.10 Å (105 to 106° apart) and 2 C at 1.50 to 1.52 Å (C–C–C 111 to 114°)", "C2, C5, C6 and C11": "1 H at 1.08 to 1.09 Å, 1 N at 1.29 to 1.34 Å and 1 C at 1.38 to 1.46 Å (N–C–C 120 to 124°)", "C4": "2 O at 1.23 and 1.31 Å (124° apart) and 1 C at 1.50 Å", "C7, C9, C10, C14 and C15": "1 H at 1.08 to 1.09 Å and 2 C at 1.38 to 1.40 Å (C–C–C 118 to 119°)", "C8": "1 N at 1.35 Å and 2 C at 1.40 and 1.46 Å", "C12": "1 O at 1.23 Å, 1 N at 1.36 Å and 1 C at 1.49 Å", "C13": "3 C (2 at 1.39 and 1 at 1.49 Å)", "H1, H2, H3, H5, H6, H7, H9, H11, H12, H13, H14, H15 and H17": "1 C at 1.08 to 1.10 Å", "H4 and H8": "1 O at 0.98 Å, facing 1 O at 1.78 to 1.79 Å (O–H···O 160 to 162°)", "H10": "1 N at 1.04 Å, facing 1 O at 1.74 Å (N–H···O 165°)", "H16": "1 O at 1.06 Å, facing 1 N at 1.52 Å (O–H···N 172°)", "O1": "2 H at 0.98 Å (108° apart)", "O2 and O3": "1 C at 1.23 Å", "O4": "1 H at 1.06 Å and 1 C at 1.31 Å", "N1 and N3": "2 C at 1.33 to 1.35 Å (117 to 119° apart)", "N2": "1 H at 1.04 Å, 1 N at 1.35 Å and 1 C at 1.36 Å (N–N–C 118°)", "N4": "1 C at 1.29 Å and 1 N at 1.35 Å (C–N–N 116°)"}, "lowest_mixture_of_other_formulas": [{"formula": "NH3·H2O", "space_group": "Pbca", "share_of_atoms": 0.438, "formation_energy_eV_per_atom": -0.675}, {"formula": "C", "share_of_atoms": 0.356}, {"formula": "NH4CH2O2N", "space_group": "Ibam", "share_of_atoms": 0.206, "formation_energy_eV_per_atom": -0.731, "structure_is_from": "the Materials Project"}], "energy_above_that_mixture_meV_per_atom": 207}, "structure": {"cell": {"a": 6.533, "b": 7.796, "c": 15.21, "alpha": 96.65, "beta": 102.5, "gamma": 105.06}, "sites": [["C", "2i", 0.0028, 0.0472, 0.0471], ["C", "2i", 0.124, 0.5684, 0.1149], ["C", "2i", 0.2149, 0.9189, 0.9517], ["C", "2i", 0.22, 0.8225, 0.8611], ["C", "2i", 0.2244, 0.4337, 0.6584], ["C", "2i", 0.2435, 0.9237, 0.3077], ["C", "2i", 0.2577, 0.3216, 0.5886], ["C", "2i", 0.28, 0.8072, 0.2343], ["C", "2i", 0.3259, 0.5707, 0.0984], ["C", "2i", 0.3644, 0.5026, 0.3664], ["C", "2i", 0.4118, 0.3991, 0.2978], ["C", "2i", 0.4704, 0.7548, 0.4964], ["C", "2i", 0.468, 0.3543, 0.5754], ["C", "2i", 0.487, 0.2994, 0.8465], ["C", "2i", 0.49, 0.8208, 0.2225], ["H", "2i", -0.0253, 0.4687, 0.0734], ["H", "2i", 0.042, 0.9656, 0.0986], ["H", "2i", 0.0641, 0.4118, 0.6717], ["H", "2i", 0.0964, 0.8321, 0.6727], ["H", "2i", 0.0734, 0.9135, 0.3074], ["H", "2i", 0.135, 0.1751, 0.067], ["H", "2i", 0.1204, 0.2113, 0.5475], ["H", "2i", 0.1707, 0.8309, 0.5807], ["H", "2i", 0.2003, 0.472, 0.376], ["H", "2i", 0.1996, 0.1313, 0.4303], ["H", "2i", 0.2635, 0.8435, 1.0049], ["H", "2i", 0.2843, 0.2884, 0.2507], ["H", "2i", 0.3451, 0.0479, 0.968], ["H", "2i", 0.3362, 0.4723, 0.0443], ["H", "2i", 0.3251, 0.2949, 0.8552], ["H", "2i", 0.3679, 0.6751, 0.8009], ["H", "2i", 0.3696, 0.0784, 0.7312], ["O", "2i", 0.0699, 0.8677, 0.6129], ["O", "2i", 0.0904, 0.8203, 0.7888], ["O", "2i", 0.2765, 0.7359, 0.4944], ["O", "2i", 0.375, 0.743, 0.8666], ["N", "2i", 0.0982, 0.6835, 0.1805], ["N", "2i", 0.3601, 0.1276, 0.4379], ["N", "2i", 0.3859, 0.5701, 0.714], ["N", "2i", 0.4079, 0.0282, 0.3706]], "relaxed_in": "r²SCAN+rVV10", "before_relaxation": {"source": "a measured one from the Crystallography Open Database", "space_group": "P-1", "cell": {"a": 6.599, "b": 8.017, "c": 15.34, "alpha": 97.86, "beta": 101.86, "gamma": 104.54}, "sites": [["C", "2i", 0.0026, 0.0475, 0.0467], ["C", "2i", 0.1304, 0.5764, 0.1169], ["C", "2i", 0.2106, 0.9146, 0.9515], ["C", "2i", 0.2161, 0.8189, 0.8611], ["C", "2i", 0.2312, 0.4324, 0.6588], ["C", "2i", 0.2549, 0.93, 0.3084], ["C", "2i", 0.2649, 0.3217, 0.5889], ["C", "2i", 0.2882, 0.8117, 0.2346], ["C", "2i", 0.3278, 0.5746, 0.0993], ["C", "2i", 0.3645, 0.5081, 0.3677], ["C", "2i", 0.4116, 0.405, 0.2992], ["C", "2i", 0.4663, 0.7571, 0.4965], ["C", "2i", 0.4723, 0.3524, 0.5752], ["C", "2i", 0.4866, 0.3001, 0.8475], ["C", "2i", 0.4935, 0.8206, 0.2214], ["H", "2i", 0.0043, 0.4899, 0.0801], ["H", "2i", 0.0336, 0.9743, 0.0919], ["H", "2i", 0.0895, 0.412, 0.6678], ["H", "2i", 0.089, 0.834, 0.6652], ["H", "2i", 0.1126, 0.9316, 0.3106], ["H", "2i", 0.1203, 0.1595, 0.0639], ["H", "2i", 0.149, 0.227, 0.5512], ["H", "2i", 0.156, 0.8385, 0.5858], ["H", "2i", 0.2216, 0.4835, 0.3756], ["H", "2i", 0.231, 0.1387, 0.4298], ["H", "2i", 0.2416, 0.8435, 0.9978], ["H", "2i", 0.2984, 0.3103, 0.2599], ["H", "2i", 0.3272, 0.0273, 0.9687], ["H", "2i", 0.3357, 0.4892, 0.0516], ["H", "2i", 0.3491, 0.2971, 0.8582], ["H", "2i", 0.361, 0.68, 0.8059], ["H", "2i", 0.3826, 0.092, 0.7408], ["O", "2i", 0.0608, 0.8631, 0.6136], ["O", "2i", 0.0896, 0.8152, 0.7903], ["O", "2i", 0.2753, 0.744, 0.4928], ["O", "2i", 0.3698, 0.7419, 0.866], ["N", "2i", 0.1071, 0.6927, 0.1827], ["N", "2i", 0.3681, 0.1325, 0.4373], ["N", "2i", 0.3891, 0.5662, 0.7139], ["N", "2i", 0.417, 0.0308, 0.3697]]}}, "measured": ["Measured at 120 K: a = 6.599 Å, b = 8.017 Å, c = 15.340 Å, α = 97.86°, β = 101.86° and γ = 104.54° (Krueger et al., CrystEngComm, 2017; COD 7228776). The relaxed volume is 4.7% smaller. In the measured cell, the relaxed fractional coordinates put every atom but H within 0.08 Å of its measured place, and every H within 0.26 Å. A measured place of H is often rough, above all where it was found with X-rays, which hardly see H and put it too near the atom that it is bonded to."], "notes_on_the_results": {"notes": ["DFT reaches this structure both by itself and after a learned potential has taken the relaxation's first steps. No distortion of lower symmetry was looked for, except any that an order of spins or orbitals brings, so the crystal may be unstable against one.", "The strongest bonds, judged by their lengths, form separate C₁₂H₁₀ON₄, C₆H₁₀O₄ and H₂O groups, and the shortest contact between those is H–N at 1.52 Å. Between atoms other than H it is O–N at 2.57 Å.", "No moments survive from a start with parallel spins.", "The band gap is indirect, from the zone-boundary point k = (−0.5, 0.5, 0.5) to Γ. The least direct gap lies at the zone-boundary point k = (0, 0.5, 0). Here k is in the reciprocal axes of the conventional cell."]}, "run_times": {"relaxation_and_ground_state": ["The learned potential PET-MAD, first guess at the structure, which DFT may not use (80 atoms): 53 s on 4 vCPUs (AMD EPYC).", "r²SCAN+rVV10 single point, 2 runs (80 atoms, 18 k-points, spin-polarised): 17 to 22 s each on 16 vCPUs (AMD EPYC).", "r²SCAN+rVV10 relaxation, 4 runs (80 atoms): from 18 s (18 k-points, 2 steps) to 56 s (18 k-points, 14 steps) on 16 vCPUs (AMD EPYC), summing to 2.2 min.", "r²SCAN+rVV10 single point with band energies, 2 runs (80 atoms, 18 k-points): 29 s (bands at 54 k-points) and 32 s (bands at 70 k-points) on 16 vCPUs (AMD EPYC).", "Together these used 66 vCPU-minutes."]}}